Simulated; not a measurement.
{"formula": "Tl3MoO3F3", "space_group": "R3", "property": "refractive index and optical absorption", "method": {"name": "r²SCAN by independent particles, moved to HSE06's gap, without excitons, local fields, phonons or spin–orbit coupling", "program": "dft", "known_error": "In our tests on 54 crystals with direct gaps over 1.2 eV, it missed the refractive index measured below the gap by 3% on average, while Abbe numbers were about a quarter too high, and absorption near the edge was often only half the measured."}, "notes": ["If p, d or f levels of Tl form a band edge, spin–orbit coupling mixes them, which can brighten a weak or forbidden transition, though not one that parity forbids.", "The onsets share the error of HSE06's gap. In our tests on 35 oxides of early transition metals to which it gave over 4 eV, HSE06's gap was always wider than the measured one, mostly an edge of absorption, by 1.0 eV on average.", "In our tests on five halides of Tl or Pb, HSE06's gap with the coupling was 0.4 to 1.0 eV narrower than the measured one.", "Coordinates of k are in the reciprocal axes of the conventional cell.", "The remaining notes are on the crystal's structure and ground state.", "In a wide-gap oxide of Ti, V, Nb, Ta, Mo or W, the gap in r²SCAN is typically 0 to 15% below the measured edge of absorption, by our tests.", "With spin–orbit coupling a gap in r²SCAN is usually too narrow, so it needn't be nearer the real one than the gap without."], "caution": "Some of these results are doubtful; see the notes after them.", "values": {"refractive_index_at_long_wavelengths": 2.07, "electronic_permittivity": 4.3, "refractive_index_at_589_nm": 2.15, "refractive_index_at_589_nm_by_polarisation": {"across c": 2.2, "along c": 2.05}, "birefringence_at_long_wavelengths": 0.134, "birefringence_at_589_nm": 0.157, "abbe_number": 19, "onset_of_direct_absorption_at_1_per_μm_eV": 4.2, "onset_above_band_gap_eV": 0.12, "onset_of_direct_absorption_at_10_per_μm_eV": 4.27, "direct_absorption_at_589_nm_per_μm": 0, "efficiency_of_an_ideal_solar_cell_0.5_μm_thick_by_direct_absorption_percent": 0.0}, "structure": {"cell": {"a": 6.492, "c": 15.111}, "sites": [["Tl", "3a", 0, 0, 0], ["Tl", "3a", 0, 0, 0.2403], ["Tl", "3a", 0, 0, 0.4963], ["Mo", "3a", 0, 0, 0.7464], ["O", "9b", 0.062, 0.4597, 0.4624], ["F", "9b", 0.1281, 0.7091, 0.3141]], "relaxed_in": "r²SCAN", "starting_structure": "a calculated one from the Open Quantum Materials Database"}, "ground_state": {"method": "r²SCAN", "program": "dft", "energy_above_hull_meV_per_atom": 0, "magnetic_order": "none"}, "notes_on_the_results": {"notes": ["Every transition is moved up by 0.75 eV, which makes the least direct gap 4.20 eV, as in HSE06. The band gap in HSE06 is 4.08 eV, and without phonons nothing is absorbed between the two.", "The transition across r²SCAN's least direct gap, at a point near k = (0, 0, 0.29), is weak: its Kane energy 2|p|²/m is 0.45 eV, as a mean over polarisations (0.67 across c and 0.00 along c). The first transition at that point whose mean Kane energy is 1 eV or more lies 2.39 eV higher. But absorption is strong just above that gap, so the transition across the least direct gap doesn't describe the edge.", "Up to 11 eV, the mean ε₂, smoothed by 0.1 eV, has peaks of 4.3 at 4.6 eV, 5.9 at 5.6 eV, 5.5 at 7.3 eV and 4.8 at 9.0 eV.", "Spin–orbit coupling, which is left out, narrows the least direct gap by 0.18 eV, and may move the onsets by as much."]}, "run_times": {"this_property": ["HSE06 single point with band energies (10 atoms, 3×3×3 k-mesh, bands at 7 k-points): 34 s on 16 vCPUs (Intel Xeon).", "r²SCAN single point with independent-particle optics (10 atoms, 98 k-points, 88 bands, k·p interpolation between the k-points): 47 s on 4 vCPUs (Intel Xeon).", "r²SCAN single point with independent-particle optics (10 atoms, 98 k-points, 1 k-point for the optics, 23 empty bands): 9 s on 4 vCPUs (AMD EPYC).", "Together these used 13 vCPU-minutes."]}}